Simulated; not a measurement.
{"formula": "TaMo5", "space_group": "Cmmm", "property": "relaxed structure and formation energy", "method": {"name": "r²SCAN", "program": "dft", "known_error": "On alloys and other crystals with few anions or none in our tests, it missed measured formation enthalpies by 0.05 eV per atom and volumes by 1.5% on average. Its competing phases and elements may have used any of our builds. Put on one zero, their energies agreed within 0.13 meV per atom in nine of ten, but about one magnetic run in fifty ended in another state."}, "notes": ["A learned potential took the relaxation's first steps, and DFT finished it. No distortion of lower symmetry was looked for, except any that an order of spins or orbitals brings, so the crystal may be unstable against one.", "The values with spin–orbit coupling rest on a further run, with no atom moved. All the others leave it out.", "The hull is built from a list of measured and predicted phases of these elements, in the same method. Most of those were relaxed by a learned potential and then loosely by DFT, which in a few left the potential's cell as it was.", "In our tests the cohesive energies of 22 transition metals missed by 0.4 eV per atom on average, and a compound carries its elements' errors in proportion.", "The states at the Fermi level are averaged over about 0.1 eV.", "A label such as Mo1 counts that element's sites, in the structure's order.", "The formation energy is relative to bcc Ta and bcc Mo."], "values": {"formation_energy_eV_per_atom": -0.088, "energy_above_hull_meV_per_atom": 7, "cohesive_energy_eV_per_atom": 6.11, "band_gap_eV": 0.0, "states_at_fermi_level_per_eV_per_atom": 0.47, "unenhanced_sommerfeld_coefficient_mJ_per_K2_per_mol_of_atoms": 1.1, "density_g_per_cm3": 11.45, "volume_Å3_per_atom": 15.97, "magnetic_order": "none", "formation_energy_with_spin_orbit_eV_per_atom": -0.091, "band_gap_with_spin_orbit_eV": 0.0, "states_at_fermi_level_with_spin_orbit_per_eV_per_atom": 0.47, "dimensions_of_bonding": 3, "is_polar": false, "nearest_neighbours_Å": {"Mo–Mo": 2.72, "Ta–Mo": 2.76}, "neighbours": {"Ta": "14 Mo (8 at 2.76, 2 at 3.15 and 4 at 3.17 Å)", "Mo1": "10 Mo (8 at 2.76 and 2 at 3.16 Å) and 4 Ta at 3.17 Å", "Mo2": "11 Mo (6 at 2.72 to 2.76 and 5 at 3.17 to 3.22 Å) and 3 Ta (2 at 2.76 and 1 at 3.15 Å)", "Mo3": "12 Mo (6 at 2.73 to 2.76 and 6 at 3.16 to 3.20 Å) and 2 Ta at 2.76 Å"}, "lowest_mixture_of_other_formulas": [{"formula": "Ta3Mo17", "space_group": "C2/m", "share_of_atoms": 0.667, "formation_energy_eV_per_atom": -0.086, "structure_is_from": "our own calculations"}, {"formula": "TaMo4", "space_group": "I4/mmm", "share_of_atoms": 0.333, "formation_energy_eV_per_atom": -0.115, "structure_is_from": "Alexandria"}], "energy_above_that_mixture_meV_per_atom": 7}, "structure": {"cell": {"a": 4.484, "b": 9.523, "c": 4.487}, "sites": [["Ta", "2a", 0, 0, 0], ["Mo", "2c", 0.5, 0, 0.5], ["Mo", "4i", 0, 0.331, 0], ["Mo", "4j", 0, 0.1682, 0.5]], "relaxed_in": "r²SCAN", "before_relaxation": {"source": "a calculated one from the Alexandria database", "space_group": "Cmmm", "cell": {"a": 4.509, "b": 9.544, "c": 4.509}, "sites": [["Ta", "2a", 0, 0, 0], ["Mo", "2c", 0.5, 0, 0.5], ["Mo", "4i", 0, 0.3312, 0], ["Mo", "4j", 0, 0.1681, 0.5]]}}, "notes_on_the_results": {"notes": ["Another structure of this formula, one from Alexandria in space group C2/m, lies 6 meV per atom below the crystal. That structure has a formation energy of −0.094 eV per atom and 15.9 Å³ per atom, and is listed with 6 atoms in its primitive cell. On its own mesh of k-points, that structure's gap is zero in r²SCAN.", "No lower state came from starting with parallel spins."]}, "run_times": {"relaxation_and_ground_state": ["The learned potential PET-MAD, first guess at the structure, which DFT may not use (6 atoms): 12 s on 4 vCPUs (AMD EPYC).", "r²SCAN single point, 5 runs (6 atoms): from 5 s (96 k-points, spin-polarised) to 12 s (972 k-points) on 4 vCPUs (AMD EPYC), summing to 40 s.", "r²SCAN relaxation (6 atoms, 420 k-points, 6 steps): 14 s on 4 vCPUs (AMD EPYC).", "r²SCAN single point with band energies (6 atoms, 480 k-points, bands at 382 k-points): 8 s on 16 vCPUs (AMD EPYC).", "r²SCAN single point with density of states (6 atoms, 300 k-points, 2,400-point k-mesh for the density of states): 12 s on 4 vCPUs (AMD EPYC).", "r²SCAN+SOC single point with density of states (6 atoms, 300 k-points, 2,400-point k-mesh for the density of states): 24 s on 16 vCPUs (AMD EPYC).", "Together these used 14 vCPU-minutes."]}}